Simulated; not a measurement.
{"material": "amorphous SiO₂/largely crystalline HfO₂ with an oxide layer of 50% Ca and 50% Y", "family": "dipole layers between amorphous silica and largely crystalline hafnia", "design": {"dopant": "Ca", "codopant": "Y", "share": 50}, "added_cations_1e14_per_cm2": {"Ca": 3.63, "Y": 3.63}, "method": "Learned potentials made this structure. NEP89 quenched the two films, and PET-MAD relaxed them, and then, with every mass set to 25 u, melted the middle of the stack at 5000 K, held it at 3200 K for 4.5 ps, cooled it to 1400 K in 9 ps and then to 100 K, and relaxed it. r²SCAN at 500 eV (PAW, Γ point, dipole correction) then relaxed it for up to 12 steps, towards 0.12 eV/Å. Atoms tagged 0 stayed where the potentials put them, and those tagged 2 moved as one body. The undoped stacks' and crystalline oxides' values were calculated beforehand in the DFT code, with the same PAW files. A threshold shift is the vacuum step of a blank, which is the same stack with a layer of HfO₂, less this stack's.", "check_against_measurements": "This method missed its check: for six elements, differences between mean shifts were 0.32 V off, where 0.25 was allowed and predicting no change gives 0.44. That supports a large change's direction, and not its size. The other quantities are unchecked. No measured shift was compared for Ca. Measured with Y alone, in other stacks: −0.14 V for 0.1 nm of its oxide, and −0.22 V for 0.7 nm (Zheng et al., IEEE Transactions on Electron Devices, 2022).", "limits": "There is no silicon channel, gate metal or fixed charge, and the layer was put at the interface by hand. The potentials have no explicit long-range electrostatics. PET-MAD's energies favour large dipoles more than r²SCAN's do, so it probably exaggerates differences between layers. The slab's free faces can set its gap. The melt's height is fixed by an assumed volume for each oxide, which the added thickness mostly repeats.", "note": "This is one small glass. Its step scatters from glass to glass by 0.6 to 1.2 V, depending on the layer, so only the mean of many is a prediction. A state's shares are as the DFT code divides it among the atoms, and another division would give other shares.", "zero_of_the_shifts": "The blank only adds HfO₂ to HfO₂, which should shift nothing, yet its vacuum step lies 0.26 ± 0.05 V from that of the stack with no layer, for an unknown cause. So the zero of these shifts is unsure by about that much, and those from the blank were mostly more negative than the measured ones.", "threshold_shift_of_all_cells_V": {"mean": -0.735, "standard_error": 0.08, "cells": 128, "mean_from_the_stack_with_no_layer": -0.47}, "r2SCAN": {"vacuum_step_hafnia_less_silica_eV": -0.572, "slab_gap_eV": 4.285, "highest_filled_state_shares": {"O": 0.94, "Si": 0.0, "Hf": 0.02, "Y": 0.02, "Ca": 0.01}, "lowest_empty_state_shares": {"O": 0.61, "Si": 0.07, "Hf": 0.12, "Y": 0.12, "Ca": 0.09}, "threshold_shift_V": -0.987, "largest_force_left_eV_per_angstrom": 0.488, "dopants": {"Ca": {"effective_coordination_number": 4.49, "oxygen_bond_angstrom": 2.343, "share_of_its_oxygens_on_Si": 0.38, "share_of_its_oxygens_on_Hf": 0.5}, "Y": {"effective_coordination_number": 5.16, "oxygen_bond_angstrom": 2.259, "share_of_its_oxygens_on_Si": 0.35, "share_of_its_oxygens_on_Hf": 0.53}}, "Si_O_Si_bridges": 45, "oxygens_on_one_Si": 6, "O_O_bonds": 0}, "structure_from_the_learned_potentials": {"cell_angstrom": [10.5, 10.5, 29.0], "elements": "O O Si O O O O Si Si O O Si O O O Si O O Si Si Si O O Si O O O Si O O Si Si O O O O O Si Si O O O Si Si O O Si O O Si O O O O O O O O O Si O Si Si O O O O Si Si O O Si O Hf O Hf O Hf Hf O O Hf Hf O O O O Hf O O O O O O O Hf O Hf O Hf O Hf O O Hf O O Hf O O O Hf O Hf O O O O O Hf O O O Hf O O O O Hf Hf O Hf Hf Hf O O O Hf O O O O O Hf Y O Ca Y Ca O Y O O O Ca O O O O Y Ca O", "tags": "011101000101001110010010000011001100010010101110111010100001101011110111112211121121222211222112111112122111222222221111121112121221121222211222111111111111111111", "positions_angstrom": [[2.293, 9.936, 7.248], [7.74, 0.625, 10.178], [4.262, 8.12, 11.538], [3.03, 5.004, 11.068], [10.026, 10.475, 7.453], [9.349, 6.201, 12.111], [7.614, 9.796, 6.144], [3.198, 8.731, 6.654], [0.568, 2.601, 8.721], [3.413, 1.53, 12.467], [9.346, 1.275, 5.356], [1.977, 1.139, 13.098], [1.461, 1.271, 8.729], [9.196, 4.045, 5.488], [5.596, 2.788, 12.01], [6.016, 6.379, 9.831], [7.5, 7.5, 13.461], [6.15, 9.936, 8.3], [1.002, 10.329, 8.148], [6.514, 3.983, 11.454], [3.392, 6.002, 7.53], [3.493, 7.612, 7.807], [7.095, 4.972, 12.629], [0.441, 7.893, 5.854], [5.853, 1.203, 6.338], [0.282, 7.858, 7.495], [1.754, 5.787, 7.596], [6.083, 5.442, 6.796], [4.825, 7.424, 10.165], [5.109, 0.548, 10.619], [0.398, 6.431, 8.306], [9.341, 2.633, 6.277], [5.677, 4.919, 10.452], [3.705, 2.668, 10.112], [2.081, 8.043, 5.582], [0.166, 2.857, 7.179], [4.703, 9.292, 6.172], [3.025, 4.075, 9.759], [6.062, 10.117, 6.684], [10.09, 9.16, 5.272], [3.008, 4.787, 13.84], [6.029, 2.026, 8.799], [2.862, 5.657, 12.555], [9.2, 10.286, 6.048], [0.889, 9.476, 9.528], [1.472, 3.791, 9.337], [1.342, 9.43, 11.067], [9.614, 5.577, 7.71], [8.914, 1.615, 12.195], [4.437, 1.875, 11.304], [9.814, 2.298, 9.688], [6.267, 6.156, 8.238], [3.934, 6.926, 12.651], [4.55, 5.86, 6.329], [1.181, 0.288, 11.913], [10.116, 6.56, 5.342], [7.469, 5.895, 6.022], [5.995, 3.833, 6.799], [8.076, 2.392, 7.257], [6.252, 0.574, 9.476], [5.308, 8.996, 12.339], [9.087, 5.544, 6.133], [8.592, 1.991, 10.677], [3.85, 4.76, 8.5], [0.132, 8.467, 11.712], [1.364, 6.313, 12.441], [2.81, 8.791, 11.183], [0.191, 6.826, 11.501], [6.465, 2.39, 7.282], [7.74, 3.362, 10.624], [0.385, 6.539, 9.907], [7.75, 6.442, 12.268], [6.459, 4.419, 20.089], [8.212, 0.637, 19.541], [4.672, 0.373, 21.718], [8.164, 1.635, 23.297], [1.051, 2.392, 13.54], [1.14, 5.712, 19.536], [3.109, 3.223, 18.188], [6.41, 2.786, 23.726], [2.872, 6.908, 19.823], [6.4, 8.304, 18.292], [9.91, 4.22, 22.195], [9.311, 0.065, 14.414], [4.671, 5.623, 21.713], [9.917, 0.344, 23.671], [1.16, 0.378, 21.714], [4.666, 6.882, 23.294], [10.029, 1.731, 19.253], [2.292, 0.232, 14.382], [9.919, 8.036, 23.724], [8.167, 8.351, 21.911], [4.669, 8.35, 21.906], [6.369, 9.695, 20.04], [8.067, 4.432, 17.99], [4.665, 1.635, 23.297], [6.487, 1.74, 19.913], [4.616, 5.881, 19.59], [8.13, 9.679, 18.188], [6.443, 3.184, 18.482], [10.372, 1.627, 16.361], [1.161, 1.635, 23.296], [4.592, 7.268, 18.024], [1.161, 3.102, 21.904], [1.163, 6.886, 23.291], [2.953, 9.691, 19.983], [1.178, 4.154, 17.93], [9.747, 3.15, 17.559], [6.42, 0.344, 23.669], [4.664, 3.097, 21.902], [2.913, 5.593, 23.656], [9.917, 9.472, 22.198], [8.159, 5.628, 21.714], [2.912, 4.216, 22.192], [8.161, 3.101, 21.906], [1.155, 5.626, 21.711], [2.853, 2.469, 16.381], [2.91, 4.415, 20.008], [8.25, 7.115, 18.066], [9.92, 8.359, 18.39], [1.173, 7.194, 18.028], [2.914, 8.033, 23.722], [2.778, 1.665, 19.412], [4.75, 0.537, 19.579], [9.9, 4.453, 20.011], [6.414, 5.593, 23.67], [9.962, 6.944, 19.877], [6.414, 8.034, 23.728], [2.89, 8.409, 18.27], [6.42, 9.468, 22.2], [8.172, 0.377, 21.716], [1.099, 0.551, 19.658], [8.244, 5.748, 19.606], [6.412, 4.22, 22.197], [7.912, 1.889, 17.743], [9.912, 2.787, 23.724], [2.914, 0.344, 23.665], [8.166, 6.883, 23.298], [2.913, 2.784, 23.722], [6.416, 6.907, 19.771], [9.892, 9.748, 20.087], [1.166, 8.352, 21.9], [9.91, 5.594, 23.666], [2.917, 9.468, 22.197], [9.552, 2.236, 14.276], [4.803, 9.807, 18.0], [1.627, 3.92, 15.253], [4.007, 0.537, 16.109], [7.786, 10.265, 16.066], [4.758, 4.462, 18.082], [0.704, 10.073, 15.83], [6.684, 8.105, 16.224], [9.678, 4.042, 15.678], [5.722, 10.39, 15.003], [8.474, 6.716, 15.855], [1.02, 9.84, 18.084], [4.871, 1.906, 17.96], [2.861, 9.137, 16.35], [9.796, 8.48, 16.322], [5.438, 8.369, 14.428], [8.64, 9.834, 12.481], [7.287, 6.897, 10.749]]}, "structure_after_r2SCAN": {"cell_angstrom": [10.5, 10.5, 29.0], "elements": "O O Si O O O O Si Si O O Si O O O Si O O Si Si Si O O Si O O O Si O O Si Si O O O O O Si Si O O O Si Si O O Si O O Si O O O O O O O O O Si O Si Si O O O O Si Si O O Si O Hf O Hf O Hf Hf O O Hf Hf O O O O Hf O O O O O O O Hf O Hf O Hf O Hf O O Hf O O Hf O O O Hf O Hf O O O O O Hf O O O Hf O O O O Hf Hf O Hf Hf Hf O O O Hf O O O O O Hf Y O Ca Y Ca O Y O O O Ca O O O O Y Ca O", "tags": "011101000101001110010010000011001100010010101110111010100001101011110111112211121121222211222112111112122111222222221111121112121221121222211222111111111111111111", "positions_angstrom": [[2.293, 9.936, 7.248], [7.753, 0.585, 10.134], [4.265, 8.02, 11.481], [3.044, 4.951, 11.049], [10.026, 10.475, 7.453], [9.405, 6.115, 12.064], [7.614, 9.796, 6.144], [3.198, 8.731, 6.654], [0.568, 2.601, 8.721], [3.606, 1.362, 12.559], [9.346, 1.275, 5.356], [2.135, 0.886, 13.027], [1.461, 1.271, 8.729], [9.196, 4.045, 5.488], [5.652, 2.753, 12.006], [6.044, 6.313, 9.816], [7.496, 7.469, 13.29], [6.15, 9.936, 8.3], [1.002, 10.329, 8.148], [6.572, 3.936, 11.43], [3.392, 6.002, 7.53], [3.493, 7.612, 7.807], [7.137, 4.957, 12.58], [0.441, 7.893, 5.854], [5.853, 1.203, 6.338], [0.282, 7.858, 7.495], [1.754, 5.787, 7.596], [6.083, 5.442, 6.796], [4.852, 7.344, 10.122], [5.17, 0.511, 10.63], [0.398, 6.431, 8.306], [9.341, 2.633, 6.277], [5.715, 4.847, 10.42], [3.698, 2.618, 10.166], [2.081, 8.043, 5.582], [0.166, 2.857, 7.179], [4.703, 9.292, 6.172], [3.042, 4.03, 9.749], [6.062, 10.117, 6.684], [10.09, 9.16, 5.272], [3.164, 4.655, 13.812], [6.029, 2.026, 8.799], [2.882, 5.535, 12.555], [9.2, 10.286, 6.048], [0.886, 9.42, 9.471], [1.492, 3.775, 9.319], [1.371, 9.347, 10.998], [9.614, 5.577, 7.71], [8.813, 1.488, 12.222], [4.49, 1.831, 11.326], [9.85, 2.252, 9.724], [6.267, 6.156, 8.238], [3.952, 6.808, 12.578], [4.55, 5.86, 6.329], [1.365, 0.275, 11.717], [10.116, 6.56, 5.342], [7.469, 5.895, 6.022], [5.995, 3.833, 6.799], [8.076, 2.392, 7.257], [6.273, 0.574, 9.454], [5.302, 8.868, 12.315], [9.087, 5.544, 6.133], [8.622, 1.912, 10.7], [3.85, 4.76, 8.5], [0.262, 8.376, 11.716], [1.381, 6.163, 12.49], [2.842, 8.673, 11.07], [0.267, 6.76, 11.513], [6.465, 2.39, 7.282], [7.791, 3.301, 10.609], [0.431, 6.486, 9.903], [7.819, 6.408, 12.153], [6.688, 3.487, 19.706], [8.466, -0.264, 19.176], [4.92, -0.615, 21.298], [8.412, 0.646, 22.877], [1.237, 2.113, 13.53], [1.421, 4.856, 19.126], [3.364, 2.37, 17.823], [6.658, 1.798, 23.306], [3.114, 6.02, 19.37], [6.637, 7.424, 17.961], [10.159, 3.232, 21.774], [9.288, -0.402, 14.227], [4.92, 4.634, 21.292], [10.166, -0.644, 23.251], [1.409, -0.61, 21.293], [4.914, 5.894, 22.874], [10.284, 0.788, 18.969], [2.362, -0.265, 14.132], [10.168, 7.047, 23.304], [8.416, 7.362, 21.491], [4.917, 7.361, 21.485], [6.59, 8.758, 19.647], [8.221, 3.542, 17.635], [4.913, 0.646, 22.877], [6.702, 0.796, 19.528], [4.862, 4.975, 19.2], [8.384, 8.779, 17.844], [6.667, 2.264, 18.117], [10.684, 0.919, 16.185], [1.41, 0.647, 22.876], [4.858, 6.367, 17.636], [1.409, 2.114, 21.484], [1.412, 5.897, 22.871], [3.18, 8.743, 19.54], [1.485, 3.366, 17.606], [10.003, 2.381, 17.436], [6.669, -0.644, 23.248], [4.912, 2.108, 21.482], [3.162, 4.605, 23.236], [10.165, 8.484, 21.777], [8.408, 4.64, 21.294], [3.161, 3.227, 21.772], [8.41, 2.113, 21.486], [1.404, 4.638, 21.291], [3.153, 1.903, 15.942], [3.186, 3.515, 19.629], [8.475, 6.233, 17.644], [10.181, 7.448, 17.934], [1.439, 6.315, 17.552], [3.163, 7.044, 23.302], [2.992, 0.732, 18.947], [4.963, -0.382, 19.187], [10.112, 3.472, 19.491], [6.663, 4.605, 23.25], [10.216, 5.998, 19.42], [6.663, 7.046, 23.307], [3.172, 7.525, 17.753], [6.668, 8.48, 21.78], [8.42, -0.611, 21.295], [1.358, -0.429, 19.231], [8.458, 4.852, 19.192], [6.661, 3.231, 21.776], [8.186, 1.006, 17.429], [10.16, 1.798, 23.304], [3.163, -0.645, 23.244], [8.414, 5.894, 22.878], [3.162, 1.796, 23.302], [6.666, 5.983, 19.404], [10.199, 8.763, 19.644], [1.415, 7.364, 21.48], [10.159, 4.606, 23.246], [3.166, 8.48, 21.777], [9.752, 1.737, 14.225], [5.03, 8.933, 17.611], [1.838, 3.593, 15.178], [4.142, -0.097, 15.749], [7.883, 9.496, 15.818], [5.02, 3.582, 17.702], [0.699, 9.406, 15.368], [6.805, 7.354, 15.912], [9.921, 3.432, 15.607], [5.93, 9.837, 14.733], [8.592, 5.998, 15.409], [1.334, 8.957, 17.548], [5.077, 1.023, 17.573], [3.406, 8.218, 15.762], [9.968, 7.684, 15.897], [5.302, 7.76, 14.411], [7.607, 9.808, 12.605], [7.361, 6.831, 10.636]]}, "run_times": ["melt and quench of 2 cells with the learned potential PET-MAD, 64 runs (162 atoms): 2,284 to 5,014 s each on 4 vCPUs (AMD EPYC, Intel Xeon).", "r²SCAN relaxation, 128 runs (162 atoms): 101 to 951 s each on 16 vCPUs (AMD EPYC, Intel Xeon).", "HSE06 single point, 4 runs (162 atoms): 421 to 576 s each on 16 vCPUs (AMD EPYC)."]}